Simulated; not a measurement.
{"formula": "Zr5Ga2Bi", "space_group": "I4/mcm", "property": "relaxed structure and formation energy", "method": {"name": "r²SCAN", "program": "our DFT code", "known_error": "On alloys and other crystals with few anions or none in our tests, it missed measured formation enthalpies by 0.05 eV per atom and volumes by 1.5% on average. Its competing phases and elements may have used any of our builds. Put on one zero, their energies agreed within 0.13 meV per atom in nine of ten, but about one magnetic run in fifty ended in another state."}, "notes": ["A learned potential took the relaxation's first steps, and DFT finished it. No distortion of lower symmetry was looked for, except any that an order of spins or orbitals brings, so the crystal may be unstable against one.", "The values with spin–orbit coupling rest on a further run, with no atom moved. All the others leave it out. In our tests on six compounds, our DFT code and VASP differed by 0.01 eV per atom on average in the coupling's effect on the formation energy.", "The hull is built from a list of measured and predicted phases of these elements, in the same method. Most of those were relaxed by a learned potential and then loosely by DFT, which in a few left the potential's cell as it was.", "In our tests the cohesive energies of 22 transition metals missed by 0.4 eV per atom on average, and a compound carries its elements' errors in proportion.", "Without spin–orbit coupling, which lowers free atoms of Tl, Pb, Bi and Po, the cohesive energy is too high.", "The states at the Fermi level are averaged over about 0.1 eV.", "A label such as Zr1 counts that element's sites, in the structure's order.", "The formation energy is relative to ω-Zr (lower in r²SCAN than its usual form), α-Ga and rhombohedral Bi.", "Our list of phases has no other structure of this formula, so none was compared."], "structure": {"cell": {"a": 7.315, "c": 12.722}, "sites": [["Zr", "4c", 0, 0, 0], ["Zr", "16l", 0.159, 0.659, 0.1466], ["Ga", "8h", 0.3637, 0.8637, 0], ["Bi", "4a", 0, 0, 0.25]], "relaxed_in": "r²SCAN", "before_relaxation": {"source": "a calculated one from the Alexandria database", "space_group": "I4/mcm", "cell": {"a": 7.351, "c": 12.722}, "sites": [["Zr", "4c", 0, 0, 0], ["Zr", "16l", 0.1579, 0.6579, 0.1475], ["Ga", "8h", 0.3625, 0.8625, 0], ["Bi", "4a", 0, 0, 0.25]]}}, "values": {"formation_energy_eV_per_atom": -0.559, "energy_above_hull_meV_per_atom": 24, "cohesive_energy_eV_per_atom": 5.11, "band_gap_eV": 0.0, "states_at_fermi_level_per_eV_per_atom": 0.91, "unenhanced_sommerfeld_coefficient_mJ_per_K2_per_mol_of_atoms": 2.15, "density_g_per_cm3": 7.85, "volume_Å3_per_atom": 21.28, "magnetic_order": "none", "formation_energy_with_spin_orbit_eV_per_atom": -0.546, "band_gap_with_spin_orbit_eV": 0.0, "states_at_fermi_level_with_spin_orbit_per_eV_per_atom": 0.91, "dimensions_of_bonding": 3, "is_polar": false, "nearest_neighbours_Å": {"Ga–Ga": 2.82, "Zr–Ga": 2.82, "Zr–Bi": 3.05}, "neighbours": {"Zr1": "4 Ga at 2.84 Å, 2 Bi at 3.18 Å and 8 Zr at 3.32 Å", "Zr2": "3 Ga (1 at 2.82 and 2 at 2.86 Å), 2 Bi at 3.05 Å and 6 Zr at 3.24 to 3.51 Å", "Ga": "1 Ga at 2.82 Å and 8 Zr (2 at 2.82, 2 at 2.84 and 4 at 2.86 Å)", "Bi": "10 Zr (8 at 3.05 and 2 at 3.18 Å)"}, "lowest_mixture_of_other_formulas": [{"formula": "Zr6GaBi2", "space_group": "P-62m", "share_of_atoms": 0.562, "formation_energy_eV_per_atom": -0.53, "structure_is_from": "OQMD"}, {"formula": "Zr3Ga2", "space_group": "P4/mbm", "share_of_atoms": 0.312, "formation_energy_eV_per_atom": -0.619, "structure_is_from": "the Materials Project"}, {"formula": "ZrGa", "space_group": "I4_1/amd", "share_of_atoms": 0.125, "formation_energy_eV_per_atom": -0.724, "structure_is_from": "the Materials Project"}], "energy_above_that_mixture_meV_per_atom": 24}, "notes_on_the_results": {"notes": ["The relaxed crystal is itself among the listed phases, one from Alexandria.", "No lower state came from starting with parallel or opposed spins. The first, coarse run had moments, which died in the relaxation."]}, "run_times": {"relaxation_and_ground_state": ["The learned potential PET-MAD, first guess at the structure, which DFT may not use (16 atoms): 15 s on 4 vCPUs (AMD EPYC).", "Our DFT code, r²SCAN single point, 8 runs (16 atoms): from 12 s (128 k-points, light settings) to 27 s (5×5×5 k-mesh, spin-polarised, light settings) on 4 vCPUs (AMD EPYC), summing to 2.8 min.", "Our DFT code, r²SCAN single point, 10 runs (spin-polarised, light settings): from 13 s (16 atoms, 5×5×5 k-mesh) to 42 s (32 atoms, 64 k-points) on 16 vCPUs (AMD EPYC), summing to 4.4 min.", "Our DFT code, r²SCAN relaxation, 2 runs (16 atoms, 5×5×5 k-mesh, spin-polarised, 7 steps): 34 to 46 s each on 16 vCPUs (AMD EPYC).", "Our DFT code, r²SCAN single point with band energies (16 atoms, 147 k-points, bands at 70 k-points): 16 s on 16 vCPUs (AMD EPYC).", "Our DFT code, r²SCAN single point with density of states (16 atoms, 75 k-points, 600-point k-mesh for the density of states): 11 s on 16 vCPUs (AMD EPYC).", "Our DFT code, r²SCAN+SOC single point with density of states (16 atoms, 75 k-points, 600-point k-mesh for the density of states): 35 s on 16 vCPUs (AMD EPYC).", "Together these used 2.0 vCPU-hours."]}}